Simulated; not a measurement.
{"step": "Al(C2H5)Cl2* → Al(C2H5)Cl* + Cl*", "face": "IrAl(110)", "about": "Part of a network of reactions for the thermal atomic layer deposition of IrAl on itself. The slab was cut from the crystal at rev-vdW-DF2's lattice (a = 3.006 Å), and is 6.5 Å thick, with its lowest 50% of atoms held and Al and Ir outermost. In rev-vdW-DF2 it had the lowest surface energy, by only 1 to 3%, of 8 endings of 5 low-index faces that aren't polar, each in its smallest cell, at chemical potentials midway between those of the film's equilibria with its two neighbouring solids. In rev-vdW-DF2's tests of this slab with Cl, CO and an adatom, a finer k-mesh than the energies' moved an energy of adsorption by up to 0.04 eV (2.2%), a wider cell (where the site was the same) by 0.02 eV (1.0%), and more held layers by 0.08 eV (4.1%), where the percentages are of those energies' mean size.", "method": "Plane-wave PAW DFT in our DFT code. rev-vdW-DF2 made the structures and vibrations, from starts that learned potentials proposed, and r²SCAN+rVV10, optB88-vdW and RPBE are single points on those structures. optB88-vdW is close kin to rev-vdW-DF2, so their agreement shows little, and RPBE has no dispersion, so it binds large fragments too weakly. A star marks what is adsorbed. Each fragment is alone in its cell on a clean face, where a film that grows is crowded and rough. Energies are electronic, with no zero-point energy unless they say so. The slab is Al32Ir32, with its lowest 32 atoms held, in a cell of 1.02 nm² by 25 Å, with a dipole correction. Its k-mesh is 2×2 shifted for structures and 3×3 for energies, which are extrapolated from a Gaussian smearing of 0.2 eV. Each energy had a search for lower electronic states. rev-vdW-DF2's also tested for a magnet, and the other methods have spin only where it found one. Wavenumbers are with the slab held still, so by the reduced mass the stretch of a bond to one of its atoms is too low, by up to about half where that atom is much the lighter. Reactants and products are each at their lowest found, and apart, from runs that aren't among those timed here. Free molecules and solids were relaxed in rev-vdW-DF2 too, in cells and meshes of their own, and each method has one cutoff for them and the slab. Atoms count as bonded within 1.22 times the sum of their covalent radii plus 0.1 Å, and hollows of different stacking aren't told apart.", "search": "The learned potential PET-MAD began 18 scans and 40 guesses with the bonds half made, and refined the lowest, which it also tried at 24 other places. Another learned potential climbed from 32 copies of the lowest tops. DFT tried 3 of the lowest paths, and a lower one may exist. Moves between sites and conformers are taken to be faster than the step. One calculator jumped between all these structures, which is the likely cause of any warning on its trajectory's energy.", "known_errors": ["Against 15 barriers of small molecules on Ru, Rh, Ir and NiAl, derived from measurements (three are those of functionals that match molecular beams, one of them RPBE), the mean absolute error was 0.41 eV (46% of the mean size) in rev-vdW-DF2, 0.50 (55%) in r²SCAN+rVV10, 0.35 (39%) in optB88-vdW and 0.16 (18%) in RPBE. On average rev-vdW-DF2 put the 7 from the gas 0.56 eV (77%) too low, the 5 splittings on the surface 0.29 eV (31%) too low and the 3 recombinations 0.28 eV (22%) too high. In rev-vdW-DF2, 29 differences between them of over 0.2 eV (0.87 on average) were 58% off, and 86% had the right sign. So rev-vdW-DF2 missed our pass mark (0.2 eV and 25%, with differences under 50% off and 85% right in sign). RPBE met it. Trends between faces are barely tested. No measured case had a halogen, a precursor or a large ligand, or was on Mo or a silicide.", "In all 26 whole reactions that were checked against tabulated enthalpies (of metal halides, carbonyls and RuO₄), all four methods put the way from the gaseous precursor to the film too far uphill, by a mean 1.6 to 1.9 eV a molecule (47% to 57% of the mean size). Their spread doesn't show this error, and how it's shared among the steps is unknown.", "A random 162 steps were searched again on PET-MAD alone, about three times as hard and from another seed. In rev-vdW-DF2 its top was over 0.1 eV lower (about 14% of a typical barrier) in 24, and that much higher in 11. Only 10 of the lower ones were converged saddles that lead to the products, and those were at most 0.5 eV lower.", "As a test of the program alone, VASP made r²SCAN+rVV10 single points on the same structures for 1099 steps of smaller fragments without spin. Its barriers differed from our DFT code's by a mean 0.004 eV (0.6% of their mean size), and by at most 0.03."], "outcome": "The top is a saddle that was converged on DFT's forces, with a negative curvature along its mode. DFT relaxations from its two sides gave the structures before and after it. Those could stop at 0.05 eV/Å, so either may be a shelf and no true minimum.", "top_above_the_reactants_eV": {"rev-vdW-DF2": 0.31, "r²SCAN+rVV10": 0.25, "optB88-vdW": 0.35, "RPBE": 0.35, "range": "0.10 eV, 32% of their mean size (0.10 eV without RPBE)"}, "top_above_the_free_molecule_eV": {"rev-vdW-DF2": -1.73, "r²SCAN+rVV10": -2.02, "optB88-vdW": -1.71, "RPBE": -0.56, "range": "1.46 eV, 97% of their mean size (0.31 eV without RPBE)", "signs": "agree"}, "reaction_energy_eV": {"rev-vdW-DF2": 0.06, "r²SCAN+rVV10": 0.06, "optB88-vdW": 0.11, "RPBE": 0.07, "range": "0.05 eV, of values near zero (0.05 eV without RPBE)", "signs": "agree"}, "rates": {"about": "By transition-state theory, at kT/h over the highest in free energy of the top and the two sides, with no tunnelling, diffusion or count of equivalent paths. Where two fragments meet, a constant is per site, and is to be multiplied by both coverages. The adsorbate's atoms vibrate harmonically on a rigid slab, with imaginary modes and those under 50 cm⁻¹ raised to that, which understates the entropy of what is loosely bound.", "°C": [200, 300, 400], "forward": {"rev-vdW-DF2_zero_point_change_to_the_top_eV": -0.01, "rev-vdW-DF2_prefactor_over_the_top_at_300_°C_per_s": "7.4e+12", "log10_rate_constant_per_s": {"rev-vdW-DF2": [9.7, 10.2, 10.7], "r²SCAN+rVV10": [10.3, 10.8, 11.1], "optB88-vdW": [9.2, 9.9, 10.3], "RPBE": [9.2, 9.9, 10.3], "range": [1.1, 0.9, 0.8], "range_without_RPBE": [1.1, 0.9, 0.8]}}, "backward": {"rev-vdW-DF2_zero_point_change_to_the_top_eV": 0.0, "rev-vdW-DF2_prefactor_over_the_top_at_300_°C_per_s": "2.7e+12", "log10_rate_constant_per_s": {"rev-vdW-DF2": [9.8, 10.3, 10.6], "r²SCAN+rVV10": [10.3, 10.7, 11.0], "optB88-vdW": [9.8, 10.3, 10.6], "RPBE": [9.4, 9.9, 10.3], "range": [0.9, 0.8, 0.7], "range_without_RPBE": [0.5, 0.4, 0.4]}}, "from_the_gas": {"about": "Of an ideal gas that is trapped at every collision, and then either leaves or takes this step, on 15 sites a nm².", "collisions_per_site_and_s_at_10_Pa": [7200.0, 6500.0, 6000.0], "log10_chance_per_collision": {"rev-vdW-DF2": [0.0, 0.0, 0.0], "r²SCAN+rVV10": [0.0, 0.0, 0.0], "optB88-vdW": [0.0, 0.0, 0.0], "RPBE": [-0.2, -0.7, -1.2], "range": [0.2, 0.7, 1.2], "range_without_RPBE": [0.0, 0.0, 0.0]}}}, "in_rev-vdW-DF2": {"apart": {"Al(C2H5)Cl2*": "Al to 1 Al and 1 Ir; Cl to 1 Ir; Cl to 1 Al", "Al(C2H5)Cl*": "Al to 2 Al and 2 Ir; Cl to 1 Al", "Cl*": "Cl to 2 Al and 1 Ir"}, "along_the_path": {"before": {"eV_against_the_top_on_the_structures_mesh": -0.33, "parting_Al1–Cl9_Å": 2.3, "bonded": "Al to 1 Al and 1 Ir; Cl to 1 Al; Cl to 1 Ir"}, "top": {"eV_against_the_top_on_the_structures_mesh": 0.0, "parting_Al1–Cl9_Å": 2.87, "bonded": "Al to 1 Al and 1 Ir; Cl to 1 Al; Cl to 1 Ir"}, "after": {"eV_against_the_top_on_the_structures_mesh": -0.11, "parting_Al1–Cl9_Å": 3.84, "bonded": "Al to 1 Al and 1 Ir; Cl to 1 Al and 1 Ir; Cl to 1 Ir"}}, "at_the_top": {"bonds_to_the_slab_Å": {"Al1–Ir(s)": [2.42], "Al1–Al(s)": [2.94], "Cl9–Al(s)": [2.36], "Cl10–Ir(s)": [2.57]}, "own_bonds_Å": {"Al1–C2": 1.97, "C2–C5": 1.54, "Al1–Cl10": 2.28}, "bader_charge_e": 0.03, "bader_charges_e": {"Al1": 2.1, "C2": -0.66, "C5": 0.03, "Cl9": -0.72, "Cl10": -0.69}, "work_function_eV": {"clean": 5.22, "with_it": 5.0}, "d_band_centre_of_the_bonded_atoms_when_clean_eV": -1.69, "largest_move_of_a_slab_atom_Å": 0.11, "wavenumbers_cm-1": "93i 31 51 61 72 85 113 129 173 203 230 242 278 347 596 620 901 931 976 1156 1209 1364 1393 1444 1451 2912 2922 2960 2976 2983", "structure_Å": "Al1 0.00 0.00 2.13; C2 0.67 0.68 3.85; H3 0.14 0.18 4.67; H4 1.73 0.38 3.93; C5 0.55 2.21 3.95; H6 -0.51 2.54 3.92; H7 0.97 2.59 4.89; H8 1.07 2.72 3.12; Cl9 1.48 -2.45 2.08; Cl10 -1.79 -1.39 2.38; Al(s) 1.06 -1.61 -0.08; Ir(s) 0.14 0.80 -0.15; Ir(s) -1.59 -1.66 -0.17"}}, "notes": ["No barrier was sought between the gas and its adsorbed state."], "run_times": ["a search for a fragment's poses with the learned potential PET-MAD (74 atoms): 381 s on 16 vCPUs (AMD EPYC).", "a search for a step's saddles with the learned potential PET-MAD (74 atoms): 721 s on 16 vCPUs (Intel Xeon).", "rev-vdW-DF2 search for a saddle and its ends in our DFT code, with the learned potential PET-MAD choosing the steps, 2 runs (74 atoms): 284 to 1,007 s each on 16 vCPUs (AMD EPYC, Intel Xeon).", "rev-vdW-DF2 relaxation of a slab in our DFT code (64 atoms): 18 s on 16 vCPUs (AMD EPYC).", "rev-vdW-DF2 single point on a slab in our DFT code, with a search for lower electronic states, 3 runs (64 to 74 atoms): 13 to 446 s each on 16 vCPUs (AMD EPYC, Intel Xeon).", "r²SCAN+rVV10 single point on a slab in our DFT code, with a search for lower electronic states, 2 runs (64 to 74 atoms): 79 to 99 s each on 16 vCPUs (AMD EPYC).", "optB88-vdW single point on a slab in our DFT code, with a search for lower electronic states, 2 runs (64 to 74 atoms): 30 to 34 s each on 16 vCPUs (AMD EPYC).", "RPBE single point on a slab in our DFT code, with a search for lower electronic states, 2 runs (64 to 74 atoms): 19 to 109 s each on 16 vCPUs (AMD EPYC, Intel Xeon).", "searches for saddles and their ends with a learned potential, and not DFT (74 atoms): 33 s on one shared H100.", "rev-vdW-DF2 force constants of an adsorbate by finite differences in our DFT code, 2 runs (74 atoms): 359 to 410 s each on 16 vCPUs (AMD EPYC)."]}